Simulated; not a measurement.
{"film": "amorphous In–Ga–Zn oxide (In:Ga:Zn = 2:1:1)", "defect": "one added F", "series": "Added F atoms in amorphous In–Ga–Zn oxide (In:Ga:Zn = 2:1:1), from site to site", "method": "Plane-wave PAW DFT in our DFT code, at the one k-point (¼, ¼, ¼) and at the film's own fixed lattice. r²SCAN found the structures, with the middle of a smooth cutoff at 330 eV in the searches and then at 540 eV. HSE06, DD-PBE0 and HISS are single points at those structures, at 510 eV. DD-PBE0 has 1/ε∞ = 0.267 of exact exchange, by the film's calculated ε∞, and HISS is a double range-separated hybrid. An even number of electrons was relaxed without spin, and then tested for a lower magnetic state in r²SCAN, but not in the hybrids. \"HSE06, relaxed\" is no single point, but has each structure converged again in HSE06. At each charge DFT relaxed starting structures about the site. Where a first round of those gave a form of the wanted sort, with an even number of electrons, a learned potential proposed more. The lowest form of that sort was taken, which needn't be the lowest in the cell. Where hops were searched, it then settled, step by step, into any lower minimum that it reaches with its charge kept, either over less than 0.2 eV or, if that minimum is no hop away, by a way no higher than its lowest hop. The film wasn't annealed about it. Only the ion F⁻ was searched, between the film's atoms or in the place of an O that it pushes out. The first starts lay within about 3.5 Å of the chosen O, and were followed wherever they relaxed to. A formation energy has the Fermi level at the same method's conduction edge, counts F from ½F₂ at rest, and has Kumagai and Oba's correction for a charge's images. The edges are from a 2×2×2 mesh through Γ. Electrons that spread over more than a quarter of the atoms are the band's, and give no value. Atoms' charges and spins, lengths and harmonic wavenumbers are r²SCAN's, the last with all but the defect's own atoms held. A free energy adds the ideal gases, those atoms' modes and an O₂'s spin states, less the chosen O's three modes for each O of the film that those atoms include or replace, and no other change in the film's vibrations or edges. To see whether the glass itself had relaxed, each of r²SCAN's forms was undone and relaxed, which can miss a gain. A form one hop away wasn't, and may include one. It's the end of a hop that was recorded, and others may end lower. In, Ga and Zn count as bonded to O, F or N within 2.65, 2.35 and 2.5 Å, and to Cl within 0.35 more. Two anions are bonded within 2.1 Å, or 2.3 with Cl. A metal's count of O leaves out an added O₂. Its bond to O is broken or made if it passes that length by 0.15 Å on both sides. Coordinates are in Å from the middle of the defect's anions, or from the O that has most of a lone hole, as are a form's distances to the chosen site and to other forms. The film's change leaves out any atom that is added or taken out, with its bonds.", "film's_making": "The film is modelled by 8 cubic, periodic and stoichiometric cells of 171 atoms, with no surface and no hydrogen of their own. A learned potential cooled each from a melt, at 10 K/ps from 1,900 to 700 K, at no pressure. r²SCAN relaxed the cells to zero pressure, though a cube keeps a shear stress of about 1 GPa, and aged them: it put a vacancy (neutral, and +2) or a proton at each O, or a hydride beside each metal atom, relaxed, undid that and relaxed again, and kept any form that was over 0.04 eV lower with no O–O or metal–metal bond. A wider search can still find lower ones. A sputtered or ALD film isn't made so, and its structure may differ.", "known_errors": "At 30 sites of ten such defects in three compositions, r²SCAN's search was repeated with up to twice the starts and other random shakes. Of their 55 forms, 51 kept their energy within 0.05 eV. The other four differed by 0.3 to 0.5 eV (20 to 35% of r²SCAN's mean gap), two each way, so a search can miss a lower form. In cells four times as large, relaxed again in r²SCAN at the lower cutoff and with no new search, 55 formation energies moved by 0.13 eV, and 39 levels by 0.12 (root mean squares; both about 9% of that gap). Those of charged added O, of two holes and of two trapped electrons moved by up to 0.5. At the same structures, 16 r²SCAN levels differed in VASP by 0.04 eV, and 47 formation energies by 0.08 (root mean squares; 3 and 6% of that gap).", "lab_check": "No energy or level of this defect in an amorphous film was compared with a measurement, so those and their trends with composition are unchecked. In crystals, the enthalpies of making ZnF₂ and GaF₃ from their metals' oxides and F₂, with O₂ given off, were compared with measured ones, at 298 K and with r²SCAN's harmonic modes. HSE06's were 2.5% off (0.05 eV for each F; a root mean square), within our bar of 0.2 eV, r²SCAN's and DD-PBE0's 3%, and HISS's 6%. HSE06's gap of amorphous InGaZnO₄ is 21% under measured ones, and DD-PBE0's and HISS's are 8 to 9% over.", "cell": {"atoms": "In36 Ga18 Zn18 O99", "side_Å": 12.94, "film's_density_g/cm³": 6.1}, "site": "cell 8, site 147, an O that was chosen at random, apart from its cell's others", "cell's_gap_eV": {"r²SCAN": 1.18, "HSE06": 2.25, "DD-PBE0": 3.1, "HISS": 3.16, "HSE06, relaxed": 2.33}, "calculated_static_permittivity_in_the_correction": 13.8, "charges": [{"charge": "−1", "starting_structures": "45", "it_is": "a fluoride ion", "its_anions": [{"atom": "F", "its_metals_(and_how_many_O_each_has)": "Zn at 1.96 Å (4 O), Zn at 2.03 Å (4 O)", "Bader_charge_e": -0.78}], "from_the_chosen_site_Å": 4.12, "film's_change": {"furthest_move": "O by 0.29 Å"}, "atoms_within_3.5_Å_xyz": "F 0.00 0.00 0.00; Zn 1.31 -0.74 -1.26; Zn 0.91 1.76 0.43; O 2.64 0.30 -0.16; O -0.62 2.54 -0.55; O 0.04 -0.23 -2.82; Zn -1.92 1.91 0.87; O -2.87 0.22 0.52; O 1.41 1.26 2.25; In -0.40 1.82 -2.52; Ga 2.91 0.27 1.67; O 1.70 -2.68 -1.30", "its_own_atoms'_wavenumbers_cm⁻¹": [357, 307, 171], "formation_energy_eV": {"r²SCAN": -3.01, "HSE06": -2.99, "DD-PBE0": -3.39, "HISS": -3.62, "HSE06, relaxed": -3.02}, "of_which_the_images'_correction_in_r²SCAN_eV": 0.11, "to_add_for_a_free_energy_eV": {"against": "1 bar of F₂", "100 °C": 0.32, "250 °C": 0.44}}], "note_on_the_runs": "A run of rough relaxations has up to four, with the time of all and the steps of the longest.", "run_times": ["rough r²SCAN relaxations of a search, in our DFT code, 13 runs (171 to 172 atoms): 72 to 1,725 s each on 4 vCPUs (AMD EPYC, Intel Xeon).", "relaxations with a learned potential, and not DFT (172 atoms): 7 s on one shared H100.", "r²SCAN relaxation and single point, in our DFT code, 2 runs (171 to 172 atoms): 231 to 360 s each on 8 vCPUs (AMD EPYC, Intel Xeon).", "single points in HSE06, DD-PBE0, HISS, with the search for lower states, in our DFT code (172 atoms): 54 s on one H100.", "HSE06 relaxation and single point, in our DFT code (172 atoms): 24 s on one H100.", "r²SCAN force constants by finite differences, in our DFT code, 2 runs (171 to 172 atoms): 293 to 319 s each on 8 vCPUs (AMD EPYC, Intel Xeon).", "the molecule F₂ in each method, with its modes, in our DFT code (2 atoms): 270 s on 8 vCPUs (AMD EPYC).", "rough r²SCAN relaxations of a search, in our DFT code (171 atoms): 51 s on 8 vCPUs (AMD EPYC).", "single points in HSE06, DD-PBE0, HISS, with the search for lower states, in our DFT code (171 atoms): 50 s on one H200.", "HSE06 relaxation and single point, in our DFT code (171 atoms): 29 s on one H200.", "single points in r²SCAN, HSE06, DD-PBE0, HISS, with the search for lower states, in our DFT code (171 atoms): 142 s on one H100.", "single points in HSE06, with the search for lower states, in our DFT code (171 atoms): 44 s on one H200."]}